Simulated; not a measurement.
{"formula": "KHF2", "space_group": "I4/mcm", "property": "the optical frequencies, with the atoms that move in each", "method": {"name": "lattice dynamics at Γ, starting from the crystal as relaxed in vdW-DF2", "program": "VASP 6.6.1", "run_in": "vdW-DF2", "as_run": ["VASP calculated the vibrations at Γ from displacements in vdW-DF2, for the relaxed crystal."], "in_general": "The harmonic frequencies at the zone centre of the primitive cell are calculated in the ground state's own method and magnetic order, for a metal or an insulator. They leave out the longitudinal shift, anharmonicity and the rest of the zone, so they can't show that a crystal is stable. Against 15 or more crystals' measurements, r²SCAN's and HSE06's highest frequency was typically 2 or 3% off, more if soft. Our DFT code gives the force constants, or VASP the forces on displaced atoms, from which our own scripts take them. The scripts impose the crystal's symmetry and the acoustic sum rule, and find the modes."}, "notes": ["VASP calculated the vibrations at Γ from displacements in vdW-DF2, for the relaxed crystal."], "structure": {"cell": {"a": 5.717, "c": 6.817}, "sites": [["K", "4a", 0, 0, 0.25], ["H", "4d", 0, 0.5, 0], ["F", "8h", 0.1437, 0.6437, 0]], "relaxed_in": "vdW-DF2", "starting_structure": "a measured one from the Crystallography Open Database"}, "values": {"lowest_optical_vibration_at_Γ_in_cm⁻¹": 103, "highest_vibration_at_Γ_without_the_longitudinal_shift_in_cm⁻¹": 1237}, "notes_on_the_results": {"notes": ["Optical vibrations at Γ in cm⁻¹, each with the element that has the largest share of its kinetic energy: 103 (×2, 54% K), 120 (97% F), 136 (×2, 65% F), 147 (62% K), 149 (100% F), 151 (×2, 54% F), 160 (50% K), 189 (×2, 82% F), 211 (62% F), 599 (100% F), 608 (100% F), 1123 (×2, 98% H), 1179 (98% H), 1231 (97% H), 1237 (×2, 97% H). In a polar crystal these are the transverse frequencies.", "Each element's frequency in cm⁻¹, if one of its atoms moved in every primitive cell, all in step, with the other atoms held, as a root mean square over sites and directions: K 130, H 1176 and F 306. The root mean square of all the frequencies at Γ, with the three acoustic ones as zero, is 630 cm⁻¹."]}, "run_times": {"this_calculation": ["VASP, vdW-DF2 forces in one displaced cell for Γ phonons, 7 runs (8 atoms, 5×5×5 k-mesh): 38 to 71 s each on 16 vCPUs (Intel Xeon), summing to 5.6 min."]}}